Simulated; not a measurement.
{"series": "Scattering at the faces of W (bcc), with a thin quenched layer of TaN", "what_changes": "the face", "about": "These values are gathered from the members' own records, and the series may have further members that aren't given here. A pair of members is compared in the methods that have both. The methods disagree on it if two put it in opposite orders, each by more than any stated margin, and it's otherwise too close to tell if one is within that margin. Signs are counted likewise. A percentage is null where the mean size is within the margin. Agreement between methods doesn't show that they're right.", "quantities": [{"quantity": "drift_lost", "methods_and_checks": ["Plane-wave PAW DFT in the DFT code gave the probabilities with which the face reflects each Bloch state at the Fermi level of a half-infinite crystal into each other one. Boltzmann's equation then gave what that costs a current along the face, with the crystal's own band velocities and one mean free path for all states. Nothing is fitted. Structures were relaxed in r²SCAN (with rVV10 under a sheet), in cells about 1 nm wide, but for steps and ordered layers. A learned potential first relaxed any defects and roughness, and annealed or melted any cover that was laid at random, which may have ordered. All methods share those structures. Faces and their endings were chosen by their geometry, and not by their energies. drift_lost is 0 for a face that keeps every electron's velocity along it, and 1 for a diffuse one, and it passes 1 where electrons are turned back. One minus it is the specularity that gives a thick film the same resistivity under Fuchs' boundary condition on this crystal's own Fermi surface. That isn't the one that the free-electron formula would fit, nor the share that keeps its wavevector. The added resistivity times the thickness is for one such face on a film that is much thicker than the mean free path, and doesn't depend on that path. Both are means over the current's directions in the face, unless one is named. A point defect's cross-section is the rise in drift_lost over the flat bare face's, times the area for each defect. The atoms are frozen. Left out are roughness on scales beyond the cell, any conduction by surface states or by a covering layer itself, collisions while an electron lingers at the face, and a thin film's own quantised bands. This method missed its lab check. The main method differed from 14 measured rises in resistivity of thin single-crystal films, of 6 elemental metals, by a factor of 1.8 on average (all too low), with a guessed roughness or cover and the other face diffuse. In the one magnet it was over fourfold too low. It differed from 12 measured effects of covering or roughening a face by a factor of 2.0 on average, and on differences between one metal's covers did hardly better than predicting none. Nearly all of those measurements are from one laboratory. No compound has a firm check. Earlier calculations of scattering at faces missed too. For adsorbates in eight small cells, a cutoff of 570 eV, a thicker slab and a denser self-consistent mesh each moved drift_lost by at most 1.5%, four times the summed k-points by at most 3% (but one bare face's by 7%), and a deeper and finer relaxation by at most 6%. Cells 1.5 times as wide moved it by at most 3% for four rough faces and by +13% for an oxidised one, and raised four lone adsorbates' cross-sections by 0 to 23%. A smearing of 0.2 eV can itself change a face's reflections. Quantum wave packets, in tight-binding models fitted to DFT, were run on wide unrelaxed films 4 to 10 nm thick, with a lifetime of 15 fs. Their rise over the bulk's resistivity was the following multiple of this model's for the same finite film: 1.07 to 1.4 for rough Cu(111) and Cu(100), 1.4 to 1.6 for rough Rh(111), 1.6 to 2.4 for rough Mo(100), 0.8 to 0.9 for flat Cu(111), 1.2 to 1.3 for flat Rh(111), and 1.6 to 1.9 for flat Mo(100). On flat Cu(100) they gave a rise of 2 to 4%, where this model gives under 0.5%."], "members": [{"member": "W(110)", "r²SCAN": 0.654, "PBEsol": 0.686, "LAK": 0.635, "PBEsol+SOC": 0.7}, {"member": "W(100)", "note": "In this cell the flat bare face is reconstructed, with its outermost atoms 0.27 Å rms off the crystal's period. It may differ in another cell or when warm. Sample 1 of the layer is at least partly crystalline: in its most ordered slice of 16 heavy atoms, the strongest Bragg peak off the normal is 0.95 of the way from that of random places to a lattice's. Sample 2 of the layer is at least partly crystalline: in its most ordered slice of 16 heavy atoms, the strongest Bragg peak off the normal is 0.95 of the way from that of random places to a lattice's.", "r²SCAN": 0.7, "PBEsol": 0.705, "LAK": 0.73, "PBEsol+SOC": 0.672}], "agreement": {"margin": 0.02, "all methods": {"on_each_member's_sign": {"agree": 2, "disagree": 0}, "on_each_pair's_order": {"agree": 0, "disagree": 1}}, "PBEsol against r²SCAN": {"on_each_member's_sign": {"agree": 2, "disagree": 0}, "on_each_pair's_order": {"agree": 0, "disagree": 0, "too_close_to_tell": 1}, "mean_difference": 0.0185, "mean_absolute_difference_as_percent_of_the_mean_size": 2.7, "mean_absolute_difference_in_changes_between_members_as_percent_of_their_mean_size": 58.7}, "LAK against r²SCAN": {"on_each_member's_sign": {"agree": 2, "disagree": 0}, "on_each_pair's_order": {"agree": 1, "disagree": 0}, "mean_difference": 0.0055, "mean_absolute_difference_as_percent_of_the_mean_size": 3.6, "mean_absolute_difference_in_changes_between_members_as_percent_of_their_mean_size": 106.5}, "PBEsol+SOC against r²SCAN": {"on_each_member's_sign": {"agree": 2, "disagree": 0}, "on_each_pair's_order": {"agree": 0, "disagree": 1}, "mean_difference": 0.009, "mean_absolute_difference_as_percent_of_the_mean_size": 5.5, "mean_absolute_difference_in_changes_between_members_as_percent_of_their_mean_size": 160.9}}}, {"quantity": "one face's added resistivity times the film's thickness, in µΩ cm nm", "methods_and_checks": ["Plane-wave PAW DFT in the DFT code gave the probabilities with which the face reflects each Bloch state at the Fermi level of a half-infinite crystal into each other one. Boltzmann's equation then gave what that costs a current along the face, with the crystal's own band velocities and one mean free path for all states. Nothing is fitted. Structures were relaxed in r²SCAN (with rVV10 under a sheet), in cells about 1 nm wide, but for steps and ordered layers. A learned potential first relaxed any defects and roughness, and annealed or melted any cover that was laid at random, which may have ordered. All methods share those structures. Faces and their endings were chosen by their geometry, and not by their energies. drift_lost is 0 for a face that keeps every electron's velocity along it, and 1 for a diffuse one, and it passes 1 where electrons are turned back. One minus it is the specularity that gives a thick film the same resistivity under Fuchs' boundary condition on this crystal's own Fermi surface. That isn't the one that the free-electron formula would fit, nor the share that keeps its wavevector. The added resistivity times the thickness is for one such face on a film that is much thicker than the mean free path, and doesn't depend on that path. Both are means over the current's directions in the face, unless one is named. A point defect's cross-section is the rise in drift_lost over the flat bare face's, times the area for each defect. The atoms are frozen. Left out are roughness on scales beyond the cell, any conduction by surface states or by a covering layer itself, collisions while an electron lingers at the face, and a thin film's own quantised bands. This method missed its lab check. The main method differed from 14 measured rises in resistivity of thin single-crystal films, of 6 elemental metals, by a factor of 1.8 on average (all too low), with a guessed roughness or cover and the other face diffuse. In the one magnet it was over fourfold too low. It differed from 12 measured effects of covering or roughening a face by a factor of 2.0 on average, and on differences between one metal's covers did hardly better than predicting none. Nearly all of those measurements are from one laboratory. No compound has a firm check. Earlier calculations of scattering at faces missed too. For adsorbates in eight small cells, a cutoff of 570 eV, a thicker slab and a denser self-consistent mesh each moved drift_lost by at most 1.5%, four times the summed k-points by at most 3% (but one bare face's by 7%), and a deeper and finer relaxation by at most 6%. Cells 1.5 times as wide moved it by at most 3% for four rough faces and by +13% for an oxidised one, and raised four lone adsorbates' cross-sections by 0 to 23%. A smearing of 0.2 eV can itself change a face's reflections. Quantum wave packets, in tight-binding models fitted to DFT, were run on wide unrelaxed films 4 to 10 nm thick, with a lifetime of 15 fs. Their rise over the bulk's resistivity was the following multiple of this model's for the same finite film: 1.07 to 1.4 for rough Cu(111) and Cu(100), 1.4 to 1.6 for rough Rh(111), 1.6 to 2.4 for rough Mo(100), 0.8 to 0.9 for flat Cu(111), 1.2 to 1.3 for flat Rh(111), and 1.6 to 1.9 for flat Mo(100). On flat Cu(100) they gave a rise of 2 to 4%, where this model gives under 0.5%."], "members": [{"member": "W(110)", "r²SCAN": 9.51, "PBEsol": 9.22, "LAK": 10.36, "PBEsol+SOC": 11.04}, {"member": "W(100)", "note": "In this cell the flat bare face is reconstructed, with its outermost atoms 0.27 Å rms off the crystal's period. It may differ in another cell or when warm. Sample 1 of the layer is at least partly crystalline: in its most ordered slice of 16 heavy atoms, the strongest Bragg peak off the normal is 0.95 of the way from that of random places to a lattice's. Sample 2 of the layer is at least partly crystalline: in its most ordered slice of 16 heavy atoms, the strongest Bragg peak off the normal is 0.95 of the way from that of random places to a lattice's.", "r²SCAN": 13.62, "PBEsol": 12.2, "LAK": 16.75, "PBEsol+SOC": 13.58}], "agreement": {"margin": 0.3, "all methods": {"on_each_member's_sign": {"agree": 2, "disagree": 0}, "on_each_pair's_order": {"agree": 1, "disagree": 0}}, "PBEsol against r²SCAN": {"on_each_member's_sign": {"agree": 2, "disagree": 0}, "on_each_pair's_order": {"agree": 1, "disagree": 0}, "mean_difference": -0.855, "mean_absolute_difference_as_percent_of_the_mean_size": 7.4, "mean_absolute_difference_in_changes_between_members_as_percent_of_their_mean_size": 27.5}, "LAK against r²SCAN": {"on_each_member's_sign": {"agree": 2, "disagree": 0}, "on_each_pair's_order": {"agree": 1, "disagree": 0}, "mean_difference": 1.99, "mean_absolute_difference_as_percent_of_the_mean_size": 17.2, "mean_absolute_difference_in_changes_between_members_as_percent_of_their_mean_size": 55.5}, "PBEsol+SOC against r²SCAN": {"on_each_member's_sign": {"agree": 2, "disagree": 0}, "on_each_pair's_order": {"agree": 1, "disagree": 0}, "mean_difference": 0.745, "mean_absolute_difference_as_percent_of_the_mean_size": 6.8, "mean_absolute_difference_in_changes_between_members_as_percent_of_their_mean_size": 38.2}}}]}